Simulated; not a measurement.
{"formula": "Cs2PbCdF6", "space_group": "Fm-3m", "property": "band gap", "method": {"name": "HSE06, without phonons or spin–orbit coupling, but for the values that name the coupling", "program": "dft", "known_error": "In our tests on ten halides of Tl or Pb, HSE06 without spin–orbit coupling missed the measured gap by 0.3 eV on average, either way."}, "notes": ["HSE06's band edges were sought on its k-mesh, at points where the ground state's bands lie at or near their edges, and where its own levels pointed to a narrower gap. So a place that symmetry doesn't fix is usually taken from those bands, and is only rough.", "The change that spin–orbit coupling makes to the gap is from HSE06 made self-consistent with it.", "In our tests on five halides of Tl or Pb, HSE06's gap with the coupling was 0.4 to 1.0 eV narrower than the measured one.", "Coordinates of k are in the reciprocal axes of the conventional cell."], "values": {"band_gap_eV": 5.22, "gap_type": "indirect", "valence_top_at": "X", "conduction_bottom_at": "L", "least_direct_gap_eV": 5.98, "least_direct_gap_at": "near k = (0.71, 0.43, 0.33)", "band_gap_with_spin_orbit_eV": 4.92, "least_direct_gap_with_spin_orbit_eV": 5.6}, "structure": {"cell": {"a": 9.299}, "sites": [["Cs", "8c", 0.25, 0.25, 0.25], ["Pb", "4a", 0, 0, 0], ["Cd", "4b", 0.5, 0.5, 0.5], ["F", "24e", 0.2604, 0, 0]], "relaxed_in": "r²SCAN", "starting_structure": "a calculated one from the Alexandria database"}, "ground_state": {"method": "r²SCAN", "program": "dft", "energy_above_hull_meV_per_atom": 1, "band_gap_eV": 4.32, "band_gap_with_spin_orbit_eV": 4.04, "magnetic_order": "none"}, "run_times": {"this_property": ["HSE06 single point with band energies, 2 runs (10 atoms): 7 s (16 k-points, bands at 2 k-points) and 8 s (3×3×3 k-mesh, bands at 4 k-points) on 16 vCPUs (AMD EPYC).", "HSE06+SOC single point with band energies (10 atoms, 16 k-points, bands at 2 k-points): 40 s on 16 vCPUs (AMD EPYC).", "Together these used 15 vCPU-minutes."]}}